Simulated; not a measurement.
{"formula": "RbSbCl4", "space_group": "P2_1/c", "property": "orbital make-up of the electronic states", "method": {"name": "r²SCAN+rVV10, with Löwdin's projections of the states", "program": "our DFT code", "known_error": "In our tests on 61 crystals, our DFT code and VASP agreed within 0.05 eV on a centre and 1 point on a share nine times in ten, but another choice of orbitals often changes a share by 10 to 60% of itself, and typically moves a centre by 0.1 eV, or by 0.3 for an early metal's d and 0.7 for a metal's p."}, "notes": ["Our DFT code projects the states on free atoms' orbitals, made orthogonal by Löwdin's method, and our own script averages over energy, so counts and shares are approximate.", "A shell's centre is the mean energy of the middle 80% of its filled states, over all its element's atoms, and its marks are the means around their 10% and 90% points. Its count includes its share of the bonds, so a formally empty shell has one too.", "Energies are from the valence-band top, and states are counted down to −17 eV. A shell may have gaps between its marks, so its centre is a mean and needn't be a level. Weight in a distant band can pull a mark far out, and the centre too.", "The shares of the highest filled and the lowest empty state are means over any states that are degenerate with them. Those within 0.3 eV can differ, since a flatter band nearby can outweigh that state.", "The rest of the states lies in shells that aren't named, such as most elements' outer s, or in no orbital, as between the atoms. Most metals' empty p shells aren't projected on, so their neighbours' counts and shares take in part of that weight.", "These states are calculated without spin–orbit coupling, which would split Rb 4p and Sb 5p.", "The remaining notes are on the crystal's structure and ground state.", "The gap of a halide in r²SCAN+rVV10 is typically 25 to 35% too narrow, by our tests."], "caution": "The crystal's structure or ground state is in some doubt; see the notes after the results.", "values": {"filled_shells": {"Rb 4p": {"electrons_per_atom": 6.0, "centre_eV": -8.87, "lower_mark_eV": -8.9, "upper_mark_eV": -8.8}, "Sb 5s": {"electrons_per_atom": 1.9, "centre_eV": -6.92, "lower_mark_eV": -12.6, "upper_mark_eV": -0.3}, "Sb 5p": {"electrons_per_atom": 2.0, "centre_eV": null, "lower_mark_eV": null, "upper_mark_eV": -1.2}, "Cl 3p": {"electrons_per_atom": 5.5, "centre_eV": -1.71, "lower_mark_eV": -3.7, "upper_mark_eV": -0.6}}, "shares_within_0.3_eV_of_the_valence_band_top_percent": {"Cl 3p": 77, "Sb 5s": 14, "Sb 5p": 7, "the rest": 1}, "shares_within_0.3_eV_of_the_conduction_band_bottom_percent": {"Sb 5p": 67, "Cl 3p": 22, "the rest": 11}, "shares_of_the_highest_filled_state_percent": {"Cl 3p": 77, "Sb 5s": 15, "Sb 5p": 7, "the rest": 1}, "shares_of_the_lowest_empty_state_percent": {"Sb 5p": 68, "Cl 3p": 21, "the rest": 11}}, "structure": {"cell": {"a": 8.919, "b": 8.567, "c": 9.338, "beta": 99.96}, "sites": [["Rb", "4e", 0.1105, 0.2532, 0.5202], ["Sb", "4e", 0.3565, 0.6682, 0.2424], ["Cl", "4e", 0.0834, 0.5645, 0.2528], ["Cl", "4e", 0.2397, 0.5924, 0.6405], ["Cl", "4e", 0.318, 0.5644, 1.0004], ["Cl", "4e", 0.3888, 0.2007, 0.8123]], "relaxed_in": "r²SCAN+rVV10", "starting_structure": "a calculated one from the Alexandria database"}, "ground_state": {"method": "r²SCAN+rVV10", "program": "our DFT code", "energy_above_hull_meV_per_atom": 5, "magnetic_order": "none"}, "notes_on_the_results": {"notes": ["Part of Sb 5p lies far down, among the s bands, which pull its lower mark down to −14.2 eV, and can pull its centre too, which comes out at −4.39 eV, so neither is given as a value.", "The highest energy at which Rb 4p holds most of the states is −8.80 eV, and the next band begins 0.70 eV above that.", "The remaining notes are on the crystal's structure and ground state.", "The crystal's relaxation moved far from the starting structure."]}, "run_times": {"this_property": ["Our DFT code, r²SCAN+rVV10 single point with density of states (24 atoms, 3×3×3 k-mesh, 294-point k-mesh for the density of states): 1.9 min on 16 vCPUs (Intel Xeon)."]}}